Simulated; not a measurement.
{"formula": "Li2O2", "space_group": "P-62m", "property": "refractive index and optical absorption", "method": {"name": "r²SCAN by independent particles, moved to HSE06's gap, without excitons, local fields, phonons or spin–orbit coupling", "program": "dft", "known_error": "In our tests on 54 crystals with direct gaps over 1.2 eV, it missed the refractive index measured below the gap by 3% on average, while Abbe numbers were about a quarter too high, and absorption near the edge was often only half the measured."}, "notes": ["Local fields, which are strong in a molecule or a molecular ion, would lower the index most along its bonds, and can halve the birefringence.", "The remaining notes are on the crystal's structure and ground state.", "The gap in r²SCAN is typically 20 to 30% too narrow, by our tests."], "caution": "The crystal's structure or ground state is in some doubt; see the notes after the results.", "values": {"refractive_index_at_long_wavelengths": 1.63, "electronic_permittivity": 2.65, "refractive_index_at_589_nm": 1.64, "refractive_index_at_589_nm_by_polarisation": {"across c": 1.51, "along c": 1.88}, "birefringence_at_long_wavelengths": 0.347, "birefringence_at_589_nm": 0.363, "abbe_number": 64, "onset_of_direct_absorption_at_1_per_μm_eV": 5.27, "onset_above_band_gap_eV": 1.05, "onset_of_direct_absorption_at_10_per_μm_eV": 8.79, "direct_absorption_at_589_nm_per_μm": 0, "efficiency_of_an_ideal_solar_cell_0.5_μm_thick_by_direct_absorption_percent": 0.0}, "structure": {"cell": {"a": 5.306, "c": 3.953}, "sites": [["Li", "3f", 0.311, 0, 0], ["Li", "3g", 0.6449, 0, 0.5], ["O", "2e", 0, 0, 0.3097], ["O", "4h", "1/3", "2/3", 0.1917]], "relaxed_in": "r²SCAN", "starting_structure": "a guess, made by putting other elements into another crystal's structure, and relaxing or resizing it with learned potentials"}, "ground_state": {"method": "r²SCAN", "program": "dft", "energy_above_hull_meV_per_atom": 14, "magnetic_order": "none"}, "notes_on_the_results": {"notes": ["Every transition is moved up by 1.66 eV, which makes the least direct gap 5.20 eV, as in HSE06. The band gap in HSE06 is 4.23 eV, and without phonons nothing is absorbed between the two.", "The transition across r²SCAN's least direct gap, at A, is weak: its Kane energy 2|p|²/m is 0.12 eV, as a mean over polarisations (0.18 across c and 0.00 along c). That is summed over the 2 transitions within about 0.03 eV of the lowest. No transition at that point up to 3.0 eV higher has a mean Kane energy of 1 eV.", "Some polarisation reaches 1 per μm at 5.23 eV, and at 5.77 eV all of them do, a spread of 0.54 eV. By axis, it is first reached at 5.23 eV across c and 5.77 eV along c. In between, the strongest absorption falls back to 1.4 per μm, at 5.77 eV.", "Up to 12 eV, the mean ε₂, smoothed, has a peak of 6.5 at 9.3 eV.", "The onsets share the error of HSE06's gap. In our tests on crystals other than halides to which it gave 4 to 6 eV, HSE06 missed 14 measured band gaps by 0.4 eV on average, nearly always too narrow, and 28 edges of absorption by as much, either way.", "The remaining notes are on the crystal's structure and ground state.", "The crystal lies 14 meV per atom above another structure of this formula, one from the Materials Project in space group P6_3/mmc."]}, "run_times": {"this_property": ["HSE06 single point with band energies (12 atoms, 150 k-points, bands at 4 k-points): 8 s on 16 vCPUs (AMD EPYC).", "r²SCAN single point with independent-particle optics, 2 runs (12 atoms, 189 k-points): 7 s (1 k-point for the optics, 18 empty bands) and 99 s (27 empty bands) on 4 vCPUs (AMD EPYC).", "Together these used 9.2 vCPU-minutes."]}}